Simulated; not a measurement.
{"material": "amorphous SiO₂/largely crystalline HfO₂ with an oxide layer of 50% Mg and 50% W, at 3.6×10¹⁴ cations/cm²", "family": "thinner and thicker dipole layers between amorphous silica and largely crystalline hafnia", "design": {"dopant": "Mg", "codopant": "W", "share": 50, "cations": 4}, "added_cations_1e14_per_cm2": {"Mg": 1.81, "W": 1.81}, "method": "Learned potentials made this structure. NEP89 quenched the two films, and PET-MAD relaxed them, and then, with every mass set to 25 u, melted the middle of the stack at 5000 K, held it at 3200 K for 4.5 ps, cooled it to 1400 K in 9 ps and then to 100 K, and relaxed it. r²SCAN at 500 eV (PAW, Γ point, dipole correction) then relaxed it for up to 12 steps, towards 0.12 eV/Å. Atoms tagged 0 stayed where the potentials put them, and those tagged 2 moved as one body. The undoped stacks' and crystalline oxides' values were calculated beforehand in the DFT code, with the same PAW files. A threshold shift is the vacuum step of a blank, which is the same stack with a layer of HfO₂, less this stack's. The blank's layer has as many cations as this one. What HSE06 adds to the blank is taken from a blank with eight. No cell was tested for whether bonds still join the silica to the hafnia.", "check_against_measurements": "At this dose the method failed its check. With La, Al and Y, mean shifts from the blank were 0.165 V off, where predicting no shift gives 0.166, though the three came out in the measured order. From the stack with no layer, which wasn't the check's zero, they were 0.05 V off. The measured values were interpolated or scaled from other doses, and the other elements and quantities are unchecked at this one. Measured with Mg alone, in other stacks: −0.2 V (Ritzenthaler et al., ICICDT 2015) and −0.5 V (Sato et al., VLSI Symposium 2008), both at unknown doses. No measured shift was compared for W.", "limits": "There is no silicon channel, gate metal or fixed charge, and the layer was put at the interface by hand. The potentials have no explicit long-range electrostatics. PET-MAD's energies favour large dipoles more than r²SCAN's do, so it probably exaggerates differences between layers. The slab's free faces can set its gap. The melt's height is fixed by an assumed volume for each oxide, which the added thickness mostly repeats.", "note": "This is one small glass. Its step scatters from glass to glass by 0.6 to 1.2 V, depending on the layer, so only the mean of many is a prediction. A state's shares are as the DFT code divides it among the atoms, and another division would give other shares.", "zero_of_the_shifts": "The blank only adds HfO₂ to HfO₂, which should shift nothing, yet its vacuum step lies 0.21 ± 0.05 V from that of the stack with no layer, for an unknown cause. So the zero of these shifts is unsure by about that much, and those from the blank were mostly more negative than the measured ones.", "threshold_shift_of_all_cells_V": {"mean": -0.209, "standard_error": 0.069, "cells": 128, "mean_from_the_stack_with_no_layer": 0.004}, "r2SCAN": {"vacuum_step_hafnia_less_silica_eV": -1.551, "slab_gap_eV": 3.073, "highest_filled_state_shares": {"Si": 0.0, "O": 0.95, "Hf": 0.05, "W": 0.0, "Mg": 0.0}, "lowest_empty_state_shares": {"Si": 0.0, "O": 0.38, "Hf": 0.05, "W": 0.56, "Mg": 0.01}, "threshold_shift_V": 0.39, "largest_force_left_eV_per_angstrom": 0.73, "dopants": {"Mg": {"effective_coordination_number": 4.97, "oxygen_bond_angstrom": 2.094, "share_of_its_oxygens_on_Si": 0.36, "share_of_its_oxygens_on_Hf": 0.91}, "W": {"effective_coordination_number": 4.82, "oxygen_bond_angstrom": 1.863, "share_of_its_oxygens_on_Si": 0.18, "share_of_its_oxygens_on_Hf": 0.82}}, "Si_O_Si_bridges": 42, "oxygens_on_one_Si": 12, "O_O_bonds": 0}, "structure_from_the_learned_potentials": {"cell_angstrom": [10.5, 10.5, 28.0], "elements": "Si Si O O Si O O Si O Si Si Si O O O O Si Si O O O O Si O O O O O Si O Si O O O O O Si O Si O Si O O O O O O O O O Si O Si Si Si Si O Si O O O O O Si Si O O O O O O Si O Hf O Hf O O O O O O O O O Hf O Hf Hf O O O O O O Hf Hf O Hf Hf O O O O O O Hf Hf O Hf Hf Hf O O Hf O Hf O O Hf O Hf O O Hf Hf O Hf O O O O O O Hf O O O O Hf O Hf O O O W O O W O O O Mg Mg O O", "tags": "011000010001101000101101010110100101011010111000000101110001111011010101222121111121211212211212111121122221112122212222222212112221112211221111111111111111", "positions_angstrom": [[4.136, 7.156, 6.322], [7.005, 9.97, 12.017], [8.675, 4.73, 11.07], [8.192, 3.64, 8.64], [0.783, 10.255, 5.974], [3.46, 0.611, 9.006], [5.888, 6.121, 8.54], [3.946, 6.422, 11.58], [10.328, 5.417, 7.919], [1.398, 2.364, 6.467], [1.23, 7.497, 5.893], [9.07, 5.69, 12.307], [8.098, 9.409, 10.929], [1.045, 3.868, 6.043], [2.78, 2.69, 10.259], [9.166, 0.664, 8.839], [3.33, 0.616, 7.398], [4.938, 7.411, 8.937], [4.549, 8.464, 14.651], [4.761, 0.127, 6.859], [6.233, 2.47, 13.097], [5.509, 3.381, 15.342], [5.347, 4.935, 7.518], [3.127, 0.315, 11.629], [4.253, 4.158, 8.428], [8.567, 5.437, 13.778], [7.31, 9.97, 7.075], [1.266, 6.512, 9.928], [9.15, 8.183, 10.827], [4.71, 5.647, 6.203], [8.686, 3.425, 10.169], [0.608, 2.029, 7.848], [0.932, 1.259, 5.338], [1.071, 0.645, 10.065], [3.703, 7.352, 7.881], [3.676, 4.998, 10.925], [5.804, 9.42, 7.143], [5.344, 3.04, 10.605], [0.86, 8.918, 15.049], [8.168, 1.87, 6.693], [10.495, 1.506, 9.24], [9.794, 10.191, 6.57], [7.746, 0.083, 13.295], [6.036, 0.564, 11.289], [2.57, 7.113, 12.131], [0.265, 6.257, 5.45], [1.03, 7.616, 7.522], [5.348, 8.243, 6.075], [2.071, 10.156, 6.992], [5.714, 8.797, 8.647], [7.937, 3.423, 7.067], [10.169, 2.801, 10.13], [8.584, 0.428, 7.317], [2.622, 1.058, 10.305], [4.011, 3.709, 9.997], [1.07, 6.976, 11.487], [6.418, 3.913, 6.89], [10.377, 4.962, 6.356], [2.784, 7.264, 5.465], [4.531, 7.433, 10.478], [0.175, 8.353, 11.465], [7.791, 2.35, 10.946], [5.053, 6.331, 12.801], [0.256, 6.779, 8.687], [6.32, 2.142, 11.521], [8.412, 7.09, 11.758], [2.973, 2.084, 6.769], [9.471, 7.615, 9.309], [0.846, 8.879, 5.123], [0.215, 5.861, 12.275], [8.918, 4.305, 6.112], [5.68, 1.989, 14.553], [3.449, 0.326, 22.813], [10.069, 7.323, 21.35], [5.935, 2.074, 21.05], [5.565, 3.826, 17.255], [5.933, 5.573, 21.057], [2.083, 7.468, 18.639], [7.28, 7.48, 18.964], [6.059, 6.564, 15.538], [1.755, 3.843, 19.307], [1.752, 5.378, 17.278], [0.684, 9.072, 21.057], [7.241, 0.159, 18.982], [0.682, 5.574, 21.063], [8.097, 9.969, 15.195], [6.549, 0.936, 15.541], [2.156, 2.074, 22.442], [5.821, 7.299, 17.567], [8.698, 3.822, 22.818], [8.658, 2.079, 20.854], [9.91, 5.216, 17.178], [9.059, 7.592, 16.935], [3.411, 2.081, 20.858], [7.598, 8.127, 14.313], [10.069, 3.824, 21.347], [3.171, 2.058, 18.73], [6.93, 9.086, 16.873], [8.608, 1.795, 18.718], [5.828, 0.346, 17.556], [5.934, 9.073, 21.054], [9.605, 3.855, 19.212], [4.499, 1.929, 17.268], [3.41, 9.072, 20.861], [3.447, 3.823, 22.816], [8.656, 5.572, 20.861], [2.155, 5.572, 22.446], [3.14, 9.2, 18.785], [8.972, 0.072, 16.978], [8.517, 9.092, 18.495], [2.155, 9.072, 22.445], [0.567, 7.13, 17.26], [8.698, 0.326, 22.808], [8.696, 7.323, 22.82], [7.404, 9.072, 22.442], [6.945, 5.289, 17.736], [10.072, 0.324, 21.341], [6.256, 3.822, 22.867], [3.406, 5.572, 20.86], [7.406, 2.074, 22.438], [3.446, 7.322, 22.815], [4.822, 0.324, 21.343], [6.259, 0.325, 22.868], [1.006, 3.822, 22.874], [8.578, 5.814, 18.705], [7.404, 5.572, 22.445], [4.517, 0.375, 19.255], [3.772, 9.988, 13.283], [1.009, 0.324, 22.868], [1.006, 7.325, 22.877], [6.256, 7.324, 22.87], [4.364, 1.057, 14.223], [9.872, 0.192, 19.241], [2.049, 0.373, 18.57], [4.818, 3.823, 21.342], [8.658, 9.07, 20.859], [10.091, 2.325, 17.364], [9.956, 7.351, 19.17], [0.684, 2.075, 21.054], [4.819, 7.321, 21.344], [1.139, 9.147, 16.694], [3.202, 5.662, 18.765], [4.459, 5.665, 17.245], [6.961, 2.474, 17.884], [4.551, 7.268, 19.231], [5.867, 7.476, 14.036], [5.773, 8.984, 12.585], [4.542, 9.108, 17.39], [0.662, 3.83, 17.825], [0.557, 7.291, 15.152], [2.094, 9.443, 14.155], [4.424, 3.844, 19.112], [0.419, 0.409, 17.436], [9.027, 6.768, 15.069], [1.943, 2.752, 17.087], [9.998, 9.662, 14.651]]}, "structure_after_r2SCAN": {"cell_angstrom": [10.5, 10.5, 28.0], "elements": "Si Si O O Si O O Si O Si Si Si O O O O Si Si O O O O Si O O O O O Si O Si O O O O O Si O Si O Si O O O O O O O O O Si O Si Si Si Si O Si O O O O O Si Si O O O O O O Si O Hf O Hf O O O O O O O O O Hf O Hf Hf O O O O O O Hf Hf O Hf Hf O O O O O O Hf Hf O Hf Hf Hf O O Hf O Hf O O Hf O Hf O O Hf Hf O Hf O O O O O O Hf O O O O Hf O Hf O O O W O O W O O O Mg Mg O O", "tags": "011000010001101000101101010110100101011010111000000101110001111011010101222121111121211212211212111121122221112122212222222212112221112211221111111111111111", "positions_angstrom": [[4.136, 7.156, 6.322], [6.999, 9.957, 11.998], [8.68, 4.714, 11.073], [8.192, 3.64, 8.64], [0.783, 10.255, 5.974], [3.46, 0.611, 9.006], [5.888, 6.121, 8.54], [3.927, 6.386, 11.564], [10.328, 5.417, 7.919], [1.398, 2.364, 6.467], [1.23, 7.497, 5.893], [9.034, 5.689, 12.304], [8.092, 9.399, 10.914], [1.045, 3.868, 6.043], [2.785, 2.66, 10.288], [9.166, 0.664, 8.839], [3.33, 0.616, 7.398], [4.938, 7.411, 8.937], [4.479, 8.44, 14.582], [4.761, 0.127, 6.859], [6.163, 2.483, 13.001], [5.252, 3.447, 15.155], [5.347, 4.935, 7.518], [3.103, 0.219, 11.57], [4.253, 4.158, 8.428], [8.469, 5.443, 13.754], [7.31, 9.97, 7.075], [1.237, 6.482, 9.944], [9.142, 8.175, 10.809], [4.71, 5.647, 6.203], [8.692, 3.417, 10.163], [0.608, 2.029, 7.848], [0.932, 1.259, 5.338], [1.053, 0.631, 10.056], [3.703, 7.352, 7.881], [3.68, 4.953, 10.932], [5.804, 9.42, 7.143], [5.373, 3.002, 10.488], [0.749, 9.118, 15.079], [8.168, 1.87, 6.693], [10.491, 1.506, 9.234], [9.794, 10.191, 6.57], [7.751, 0.043, 13.285], [6.045, 0.542, 11.248], [2.556, 7.08, 12.122], [0.265, 6.257, 5.45], [1.03, 7.616, 7.522], [5.348, 8.243, 6.075], [2.071, 10.156, 6.992], [5.714, 8.797, 8.647], [7.937, 3.423, 7.067], [10.178, 2.807, 10.121], [8.584, 0.428, 7.317], [2.605, 1.032, 10.29], [4.006, 3.682, 9.98], [1.043, 6.954, 11.499], [6.418, 3.913, 6.89], [10.377, 4.962, 6.356], [2.784, 7.264, 5.465], [4.511, 7.406, 10.471], [0.156, 8.338, 11.476], [7.815, 2.324, 10.936], [5.05, 6.295, 12.766], [0.256, 6.779, 8.687], [6.32, 2.122, 11.443], [8.389, 7.079, 11.723], [2.973, 2.084, 6.769], [9.475, 7.624, 9.292], [0.846, 8.879, 5.123], [0.18, 5.865, 12.314], [8.918, 4.305, 6.112], [5.493, 2.044, 14.406], [2.958, 0.46, 22.628], [9.578, 7.458, 21.164], [5.444, 2.208, 20.864], [5.105, 3.938, 17.046], [5.441, 5.707, 20.871], [1.649, 7.6, 18.645], [6.871, 7.585, 18.685], [5.999, 6.59, 15.51], [1.243, 3.946, 19.123], [1.276, 5.612, 17.141], [0.192, 9.206, 20.872], [6.748, 0.315, 18.898], [0.19, 5.708, 20.877], [7.966, 10.013, 15.228], [6.291, 0.978, 15.399], [1.665, 2.209, 22.256], [5.356, 7.475, 17.36], [8.206, 3.957, 22.633], [8.167, 2.213, 20.668], [9.384, 5.561, 16.954], [8.863, 8.305, 16.696], [2.92, 2.215, 20.672], [7.552, 8.136, 14.264], [9.577, 3.958, 21.161], [2.721, 2.204, 18.532], [6.52, 9.237, 16.744], [8.179, 1.946, 18.481], [5.442, 0.51, 17.385], [5.442, 9.207, 20.869], [9.156, 4.007, 18.992], [4.042, 2.053, 17.053], [2.918, 9.206, 20.675], [2.956, 3.957, 22.63], [8.164, 5.707, 20.676], [1.664, 5.706, 22.261], [2.611, 9.419, 18.507], [8.391, 0.486, 16.972], [8.05, 9.289, 18.408], [1.663, 9.206, 22.259], [0.167, 7.385, 17.255], [8.206, 0.46, 22.623], [8.205, 7.458, 22.634], [6.913, 9.206, 22.257], [6.446, 5.282, 17.735], [9.581, 0.458, 21.156], [5.765, 3.956, 22.682], [2.915, 5.707, 20.674], [6.914, 2.209, 22.253], [2.955, 7.457, 22.629], [4.33, 0.458, 21.158], [5.767, 0.46, 22.682], [0.515, 3.956, 22.688], [8.075, 5.876, 18.571], [6.912, 5.706, 22.259], [4.002, 0.526, 19.052], [3.678, 9.968, 13.253], [0.518, 0.459, 22.682], [0.515, 7.46, 22.692], [5.764, 7.458, 22.685], [4.172, 1.124, 14.059], [9.44, 0.337, 19.074], [1.532, 0.627, 18.302], [4.327, 3.957, 21.157], [8.167, 9.204, 20.674], [9.67, 2.572, 17.096], [9.448, 7.481, 18.984], [0.193, 2.21, 20.869], [4.327, 7.456, 21.158], [1.14, 9.206, 16.733], [2.802, 5.827, 18.576], [4.013, 5.814, 16.995], [6.472, 2.544, 17.707], [4.15, 7.352, 19.041], [5.839, 7.483, 13.97], [5.753, 8.975, 12.558], [4.115, 9.237, 17.234], [0.245, 4.023, 17.6], [0.229, 7.561, 15.091], [1.976, 9.508, 14.128], [3.938, 3.994, 18.909], [-0.05, 0.577, 17.019], [8.836, 6.755, 15.09], [1.562, 3.048, 16.851], [10.048, 10.222, 15.047]]}, "run_times": ["melt and quench of 2 cells with the learned potential PET-MAD, 64 runs (156 atoms): 2,168 to 6,032 s each on 4 vCPUs (AMD EPYC, Intel Xeon).", "r²SCAN relaxation, 128 runs (156 atoms): 76 to 901 s each on 16 vCPUs (AMD EPYC, Intel Xeon).", "HSE06 single point, 4 runs (156 atoms): 387 to 695 s each on 16 vCPUs (AMD EPYC)."]}